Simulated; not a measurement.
{"formula": "CaMg(CO3)2", "space_group": "R-3", "property": "the elastic constants, and the bulk, shear and Young's moduli", "method": {"name": "small strains, starting from the crystal as relaxed in revTPSS", "program": "VASP 6.6.1", "run_in": "revTPSS", "as_run": ["VASP strained the relaxed crystal, in revTPSS."], "by_quantity": ["bulk modulus: revTPSS, Hill's mean"], "in_general": "The cell is strained slightly along each independent direction, its atoms are relaxed, and the elastic constants are read from the stresses, in the ground state's own method and magnetic order. The moduli are Hill's means for a dense polycrystal at 0 K. They say how a perfect crystal gives at first, and nothing of when it yields or breaks. Our DFT code, VASP or ABINIT gives the forces and stresses, and our own scripts fit the constants to them. Outside our DFT code they also relax the atoms, and they correct VASP's stress for its cutoff."}, "notes": ["VASP strained the relaxed crystal, in revTPSS."], "structure": {"cell": {"a": 4.83, "c": 16.045}, "sites": [["Ca", "3a", 0, 0, 0], ["Mg", "3b", 0, 0, 0.5], ["C", "6c", 0, 0, 0.2425], ["O", "18f", 0.0329, 0.2827, 0.2436]], "relaxed_in": "revTPSS", "starting_structure": "a measured one from the Crystallography Open Database"}, "values": {"bulk_modulus_in_GPa": 91, "shear_modulus_in_GPa": 45, "Young's_modulus_in_GPa": 115}, "notes_on_the_results": {"notes": ["Elastic constants in GPa (atoms relaxed under strains of about 1%, x along a and y in the plane of a and b): C₁₁ = 198, C₁₂ = 66.6, C₁₃ = 57.0, C₃₃ = 106, C₄₄ = 39.8, C₁₄ = 19.2, C₁₅ = −12.6.", "A polycrystal, by Hill's mean: bulk modulus 91.3 GPa, shear modulus 44.8 GPa, Young's modulus 115 GPa, Poisson's ratio 0.29."]}, "run_times": {"this_calculation": ["The learned potential PET-OMat, finite-difference Hessian to precondition DFT's relaxation, 5 runs (10 atoms): 10 to 11 s each on 4 vCPUs (AMD EPYC), summing to 51 s.", "VASP, revTPSS relaxation in a fixed cell for the elastic constants, 5 runs (10 atoms, 196 k-points): from 66 s (1 step) to 4.2 min (3 steps) on 16 vCPUs (AMD EPYC), summing to 16 min.", "Together these used 4.4 vCPU-hours."]}}